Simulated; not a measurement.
{"property": "migration barrier of a dopant or an impurity", "host": "LiTaO3", "host_structure": "rhombohedral", "guest": "Hf", "defect": "interstitial Hf", "charge": 4, "unpaired_electrons": 0, "choice_of_charge": "A rough first look in r²SCAN tried the charges +4, +3 and +2, and set aside +3 and +2, for which it had no lowest form that held its carriers. This one was taken as the only one left. It needn't be the stable one at a given Fermi level.", "definition": "The highest point of the lowest path that was found on which the guest can travel without end in at least one direction, counted from the defect's lowest form (a form is a relaxed local minimum), at a fixed charge and spin. As for diffusion in equilibrium, the path needn't pass through that form, though a guest that starts there has to get out of it first. The guest may take a host atom's site while that atom stays beside it (within 3.3 Å for the lowest form, unless the path has a lower one, and about 4.7 Å on the way, or 0.3 Å more in the larger cell). It leaves out the energy to form the defect, and any trapping at others.", "method": "Plane-wave PAW DFT in our DFT code, on the host's r²SCAN lattice, with the supercell fixed and all atoms free. Forms were relaxed from many starts and joined by climbing-image elastic bands, in r²SCAN at 420 eV, in 80 sites with one mean-value k-point. The search then went on from its low forms and hops in 250 sites with the Γ point. In all it took 185 relaxations and 130 bands in r²SCAN. r²SCAN's barrier is from single points on the deciding structures, at 520 eV with one mean-value k-point. HSE06's adds to each of those the change from r²SCAN to HSE06 in the 80-site cell, where both relaxed the forms and the bands. HSE06 had no search of its own. The barrier has no spin polarisation. Single points at 420 eV, with the searches' k-points, then tested the lowest form and the highest saddle against r²SCAN's triplet and, if that lay under 2.5 eV above, against a start with opposite spins. Warnings about magnetism can come from those. A charged cell has a uniform background, and no correction, which would nearly cancel in a barrier. There is no zero-point, thermal, spin–orbit or added dispersion term.", "known_errors": "Against measured barriers of interstitials, r²SCAN missed 13 in covalent semiconductors, mostly silicon, by 0.11 eV on average (at worst 0.75 too low); 5 of H, Li and He in TiO₂, SnO₂ and In₂O₃ by 0.42 eV on average (at worst 1.15 too low); and 10 loosely measured ones, most in nitrides, by 0.43 eV on average (at worst 1.15 too low). HSE06 did about as well. None was of a halogen or in HfO₂, ZrO₂ or Al₂O₃, and a measured barrier can include trapping or be along a harder direction. The search can miss a lower form or path. A second one, with other random starts and twice the effort, moved 3 of 97 barriers by over 0.1 eV. VASP, on the same structures, came within 0.02 eV of 18 r²SCAN barriers of closed-shell defects in hosts with a gap, on average, and 0.11 at worst.", "migration_barrier_eV": {"r2SCAN": 4.51, "HSE06": 4.49}, "r2SCAN_barrier_is_for_travel": "within the (0 0 1) plane", "directions": {"about": "These are r²SCAN's as relaxed, and those by extent count from form A. Directions and planes are in the conventional cell, and stand for their equivalents, which together may span more dimensions than one path does. All but the lowest had a lighter search, and so are upper bounds.", "r2SCAN_barriers_by_extent_of_travel_eV": {"within the (0 0 1) plane": 4.51, "in all three dimensions": 5.01}, "if_it_never_rests_on_a_host_site": {"r2SCAN_barrier_eV": 3.06, "from_a_form_whose_r2SCAN_energy_is_eV": 1.94, "which_is": "Hf between the sites. Nearest to the guest are 6 O at 2.04 to 2.06 Å and 1 Li at 2.35 Å."}}, "path": {"about": "Structures and energies here are r²SCAN's as relaxed, before the final single points, and energies count from form A. A letter stands for all of a form's copies by symmetry, and a hop may be taken either way. Up to five of the lowest forms are listed, with those on the path. Other atoms than those named may lie well off their sites.", "forms": {"A": {"r2SCAN_energy_eV": 0.0, "is": "Hf on a site of Li, with a displaced Li atom 3.1 Å from it. Nearest to the guest are 6 O at 2.01 to 2.19 Å."}, "B": {"r2SCAN_energy_eV": 0.44, "is": "Hf between the sites, with a displaced Li atom 3.5 Å from it. Nearest to the guest are 6 O at 2.01 to 2.20 Å."}, "C": {"r2SCAN_energy_eV": 0.63, "is": "Hf on a site of Ta, with a displaced Li atom 3.1 Å from it, and a host atom on another element's site. Nearest to the guest are 6 O at 1.93 to 2.30 Å."}, "D": {"r2SCAN_energy_eV": 1.05, "is": "Hf 0.4 Å from a site of Ta, with a displaced Li atom 3.0 Å from it, and a host atom on another element's site. Nearest to the guest are 6 O at 1.97 to 2.23 Å."}, "E": {"r2SCAN_energy_eV": 1.09, "is": "Hf 0.3 Å from a site of Ta, with a displaced Li atom 2.6 Å from it, and a host atom on another element's site. Nearest to the guest are 6 O at 1.95 to 2.26 Å."}, "F": {"r2SCAN_energy_eV": 1.84, "is": "Hf 0.4 Å from a site of Li, with a displaced Li atom 2.3 Å from it. Nearest to the guest are 6 O at 2.05 to 2.06 Å and 1 Li at 2.30 Å."}, "G": {"r2SCAN_energy_eV": 1.94, "is": "Hf between the sites. Nearest to the guest are 6 O at 2.04 to 2.06 Å and 1 Li at 2.35 Å."}}, "hops": [{"hop": 1, "between": ["B", "A"], "largest_moves": "Hf by 1.1 Å", "r2SCAN_energies_along_it_eV": [0.44, 0.45, 0.52, 0.73, 0.25, 0.0]}, {"hop": 2, "between": ["G", "B"], "largest_moves": "Li by 2.9 Å and Hf by 0.4 Å", "r2SCAN_energies_along_it_eV": [1.94, 2.0, 2.05, 1.87, 1.48, 1.08, 0.72, 0.49, 0.44]}, {"hop": 3, "between": ["G", "F"], "largest_moves": "Hf by 3.0 Å and Li by 1.8 Å", "r2SCAN_energies_along_it_eV": [1.94, 2.01, 2.16, 2.79, 3.93, 4.51, 3.72, 2.59, 1.97, 1.84], "is_the_highest": true}], "a_sequence_of_hops_that_repeats": [1, 2, 3, 3, 2, 1], "at_the_highest_saddle": "Nearest to the guest are 5 O at 1.95 to 2.13 Å.", "in_HSE06": "Its value is from another path than this one, which comes close in r²SCAN."}, "r2SCAN_as_relaxed_by_sites_in_the_supercell_eV": {"80": 4.61, "250": 4.51, "80, for the larger cell's form and saddle": 4.61}, "structures": {"about": "The cells are the host's r²SCAN ones. The atoms are those within 4.5 Å of the guest, in Å from it, as r²SCAN relaxed them. The saddle needn't lie beside the lowest form.", "space_group": "R3c (161)", "conventional_cell_ang": [[5.137, 0.0, 0.0], [-2.568, 4.449, 0.0], [0.0, 0.0, 13.802]], "supercell_ang": [[0.0, 0.0, -13.802], [0.0, 14.829, 4.601], [12.842, 7.414, -4.601]], "lowest_form": ["Hf 0.00 0.00 0.00", "O -0.91 1.68 0.65", "O 1.92 -0.04 0.64", "O -0.93 -1.68 0.61", "O 0.60 1.37 -1.55", "O -1.49 -0.19 -1.56", "O 0.89 -1.28 -1.54", "Li 0.03 -3.02 -0.71", "Ta 0.01 -0.01 -3.10", "Ta -0.01 3.11 -0.72", "Ta -2.68 -1.59 -0.71", "O -3.14 -0.06 0.61", "Ta 2.73 -1.54 -0.70", "O 1.59 -2.76 0.61", "O 1.57 2.77 0.61", "O -1.60 0.19 2.88", "O 1.01 1.30 2.89", "O 0.68 -1.52 2.92", "Ta -2.68 1.48 1.66", "Ta 2.65 1.58 1.65", "Ta 0.08 -3.09 1.84", "Li -2.57 1.47 -2.32", "Li -0.01 2.97 2.31", "Li -2.56 -1.51 2.32", "Li 2.59 1.48 -2.32", "Li 2.62 -1.47 2.33", "O -1.80 -3.00 -1.68", "Ta 0.01 0.02 3.91", "O -1.63 3.16 -1.68", "O 3.57 -0.17 -1.68", "Li -0.03 -3.02 -2.78", "O 1.66 0.18 -3.95", "O -0.98 1.31 -3.96", "O -0.63 -1.54 -3.99", "O -3.46 -2.78 0.63", "O -0.64 4.39 0.63"], "highest_saddle": ["Hf 0.00 0.00 0.00", "O -0.61 -1.18 -1.43", "O 0.39 1.01 1.63", "O 1.70 0.57 -0.96", "O -0.44 1.91 -0.76", "O -1.77 -0.60 1.02", "O 0.23 -2.21 1.09", "Li 1.41 -0.83 2.13", "Li -1.67 0.80 -2.03", "Ta 1.31 2.49 0.04", "Ta -1.55 -2.49 -0.12", "Ta 1.23 -0.85 -2.61", "Ta -1.52 0.84 2.48", "O 2.06 -2.05 -1.18", "O 3.08 -0.78 1.25", "O -2.42 2.05 1.32", "O 0.19 0.53 -3.42", "O -3.35 0.64 -1.06", "O -0.50 -0.56 3.58", "O 2.81 2.09 1.17", "O -3.12 -2.10 -1.05", "O 0.48 3.70 1.23", "Li 1.13 2.16 3.12", "Li -1.47 3.66 0.62", "Li -1.43 -2.24 3.07", "Li -3.98 -0.73 0.52", "O -0.75 -3.87 -1.07", "Li 3.69 0.75 -1.68", "O 2.17 0.48 3.53", "O -2.37 -0.52 -3.40", "O 0.52 -2.32 -3.50", "Ta 3.67 -2.22 -0.16", "Li 1.16 -3.77 -1.77", "O -0.78 2.19 3.65", "O 2.13 3.61 -1.15", "O -2.32 -3.52 1.28", "Ta 1.13 -3.68 2.15", "O 1.73 -2.21 3.46", "Ta 3.79 0.71 2.24", "O -2.01 2.15 -3.35"]}, "warnings_in_any_run_including_those_set_aside": {"cutoff_below_recommended": "The cutoff of 420 eV is below the recommended 500 eV.", "changed_orbitals": "An atom's p, d or f electrons moved to other orbitals or atoms between two SCF runs.", "lost_moment": "An atom or the cell lost its initial magnetic moment.", "changed_spin": "The magnetic moment of an atom or the cell changed by 0.1 Bohr magnetons between two SCF runs.", "neb_end_point": "The last end point is at least 0.045 eV higher than another geometry on the same side of the energy maximum, so the barrier from this end point is underestimated.", "neb_electronic_states": "The barrier may be based on energies from two different electronic states."}, "run_times": ["a first look at one charge, with several r²SCAN relaxations side by side, in our DFT code (81 atoms): 429 s on 16 vCPUs (AMD EPYC).", "a stretch of the search, which is many r²SCAN relaxations and elastic bands, in our DFT code, 3 runs (81 to 251 atoms): 5,288 to 6,135 s each on 16 vCPUs (AMD EPYC).", "r²SCAN single point, in our DFT code, 2 runs (81 atoms): 11 to 15 s each on 16 vCPUs (AMD EPYC).", "r²SCAN single point, at the higher cutoff and on the finer mesh, in our DFT code, 3 runs (251 atoms): 62 to 64 s each on 16 vCPUs (AMD EPYC).", "relaxations in r²SCAN and then in HSE06, in our DFT code (81 atoms): 68 s on 16 vCPUs (AMD EPYC).", "elastic bands in r²SCAN and then in HSE06, with their ends' relaxations, in our DFT code, 2 runs (81 atoms): 465 to 544 s each on 16 vCPUs (AMD EPYC).", "HSE06 single point, in our DFT code (81 atoms): 42 s on 16 vCPUs (AMD EPYC).", "r²SCAN single points that test a closed shell against spin-polarised states, in our DFT code, 3 runs (81 to 251 atoms): 56 to 149 s each on 16 vCPUs (AMD EPYC)."]}